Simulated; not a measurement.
{"formula": "C8H6Cl2CuN2", "space_group": "C2/m", "property": "band gap", "method": {"name": "HSE06, without phonons or spin–orbit coupling", "program": "dft", "known_error": "In our tests on 44 magnetic insulators of 3d metals, HSE06 missed the measured gap, mostly an edge of absorption, by 0.7 eV on average, and was usually too wide."}, "notes": ["Whether the gap is direct is judged in the zone of the magnetic cell, which is twice as large as the crystal's primitive cell and folds its bands.", "Excitations within a partly filled d shell can absorb light far below this gap.", "The remaining notes are on the crystal's structure and ground state.", "r²SCAN binds monovalent Cu in halides too weakly against divalent Cu and the metal, by 0.3 to 0.5 eV for each Cu atom in our tests against measurement. So it makes the real CuCl, CuBr and CuI unstable, and halides with less Cu too stable.", "r²SCAN+rVV10 can choose the wrong magnetic order, or give one to a crystal that really has none."], "structure": {"cell": {"a": 12.676, "b": 6.903, "c": 9.74, "beta": 106.98}, "sites": [["Cu", "4i", 0.0436, 0, 0.3444], ["C", "8j", 0.0241, 0.3961, 0.7785], ["C", "8j", 0.0896, 0.2974, 0.8993], ["C", "8j", 0.1097, 0.3981, 0.4388], ["C", "8j", 0.151, 0.3982, 0.0167], ["N", "8j", 0.0423, 0.2969, 0.3351], ["H", "8j", 0.0878, 0.1408, 0.9001], ["H", "8j", 0.1643, 0.3211, 0.5285], ["H", "8j", 0.1981, 0.3203, 0.1113], ["Cl", "4i", 0.1314, 0, 0.6287], ["Cl", "4i", 0.1843, 0, 0.2479]], "relaxed_in": "r²SCAN+rVV10", "starting_structure": "a measured one from the Crystallography Open Database"}, "values": {"band_gap_eV": 2.79, "gap_type": "indirect", "least_direct_gap_eV": 2.89, "sizes_of_the_largest_moments_within_atomic_spheres_μB": {"Cu": 0.68}}, "ground_state": {"method": "r²SCAN+rVV10", "program": "dft", "energy_above_hull_meV_per_atom": 249, "band_gap_eV": 1.44, "magnetic_order": "antiferromagnetic"}, "run_times": {"this_property": ["HSE06 single point with band energies (76 atoms, 12 k-points, bands at 9 k-points, spin-polarised): 2.2 min on 32 vCPUs (AMD EPYC)."]}}